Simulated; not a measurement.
{"material": "MgGa₂ on GaN(10-10)", "family": "contacts to nitride semiconductors", "design": {"semiconductor": "GaN", "face": "(10-10)", "contact": "MgGa2"}, "name": "MgGa₂ on GaN(10-10)", "semiconductor": "GaN", "semiconductor_face": "(10-10)", "contact": "MgGa2", "contact_structure": "relaxed from COD 1523559", "contact_space_group": "P6_3/mmc", "spin": "none, so any magnetic order is left out", "terminating_element": null, "segregated_element": null, "method": "Periodic cells of alternating semiconductor and contact, each with two interfaces and its own orientation of the contact, which takes the strain. The learned potential PET-MAD chose each cell's endings and arrangement. Our DFT code then relaxed all but the semiconductor's middle in r²SCAN (PAW, 480 eV). A barrier joins r²SCAN's Fermi level to the bulk's HSE06 band edges through the electrostatic potential in that middle, with spin–orbit coupling in the valence edge. It and the interface energy are means of the cell's two interfaces. The interface energy is against the bulk semiconductor and the strained contact, whose strain energy is the learned potential's, at the chemical potentials given, which are in the middle of any range that is left free, and against the pure element for any added atoms. That with no reservoir has each cell at the potentials that favour it least, of those that the two crystals allow. A relaxation has settled once its forces are under 0.12 eV/Å and the next step promises under 0.03 eV, or once they are under 0.35 eV/Å and two steps have gained under 0.03 eV.", "check_against_measurements": {"summary": "This method failed its comparison with measurements on such contacts. Against published electron barriers of 13 contacts on GaN and AlN, it was 1.16 eV off (root mean square), though studies of n-type and p-type layers differ by more than that among themselves. Within one study, the difference between two contacts was 1.00 eV off, which is worse than the 0.42 eV of predicting none. AlGaN₂, BN, most compounds and interface energies are unchecked. That comparison came before the search was made to favour stoichiometric faces, and a rerun of most of its cases was still worse than predicting none. The calculated gaps of GaN and AlN are 3.15 and 5.61 eV, against a measured 3.43 (Liu et al., MRS Proceedings) and 6.02 (Physical Review B 82, 075208, 2010). So these values are this method's, and aren't known to be a real contact's.", "properties": {}}, "notes": ["every interface is clean and at 0 K; the search lets the outer 3 to 4 Å of each crystal mix, which for a reactive metal can take up most or all of the contact, as that may be only 11 Å thick", "the search is short and can miss the lowest arrangement, and the barriers have no image lowering or band bending", "the k-mesh is shifted to leave out the zone's centre, so states at a band's very edge aren't sampled; a negative barrier means that the Fermi level lies in the band, and its size is rough", "VASP supplied the band edges' small steps from the k-mesh to the true extrema, and the spin–orbit shift", "in choosing the cells, any more or less N than a stoichiometric face has was priced at whichever end of the semiconductor's range of chemical potentials favours it least"], "caution": "Some of these results are doubtful; see the notes after them.", "electron_barrier_eV": 1.33, "hole_barrier_eV": 1.82, "hse06_band_gap_eV": 3.15, "interface_energy_J_per_m2": 0.95, "interface_energy_with_no_reservoir_J_per_m2": 0.99, "values_are": "means over the cells", "cells_without_a_result": 0, "barrier_standard_error_eV": 0.27, "barrier_standard_error_is": "from the 0.27 eV by which such a contact's cells usually scatter", "chemical_potentials_against_the_elements_eV": {"Ga": -0.11, "N": -1.2, "Mg": -0.22}, "cells": [{"contact_face": "(10-11)", "contact_strains_percent": [3.2, -4.8], "area_angstrom2": 66.2, "formula": "Ga97Mg18N64", "electron_barrier_eV": 1.33, "hole_barrier_eV": 1.82, "interface_energy_J_per_m2": 0.95, "rough_electron_barriers_at_the_semiconductors_upper_and_lower_faces_from_the_field_in_its_middle_eV": [1.27, 1.4], "k_mesh": [4, 4, 1], "largest_force_eV_per_angstrom": 0.119, "relaxation_settled": true, "thickest_mixed_layer_angstrom": 3.1, "contact_atoms": 51, "contact_atoms_over_3.6_angstrom_from_the_semiconductors": 29, "structure_from_the_learned_potential": {"lattice_angstrom": [[6.377, 5.194, 0.0], [-6.377, 5.194, 0.0], [-3.286, -1.265, 36.563]], "species": ["Ga", "Ga", "Ga", "Ga", "Ga", "Ga", "Ga", "Mg", "Mg", "Mg", "Mg", "Ga", "Ga", "N", "N", "Ga", "Ga", "N", "N", "N", "N", "N", "Ga", "N", "Ga", "Ga", "Ga", "Ga", "Ga", "Ga", "N", "Ga", "N", "N", "N", "N", "N", "N", "N", "Ga", "Ga", "Ga", "Ga", "Ga", "N", "Ga", "N", "Ga", "N", "Ga", "N", "Ga", "N", "Ga", "N", "Ga", "N", "Ga", "N", "Ga", "N", "Ga", "N", "Ga", "N", "Ga", "N", "Ga", "N", "Ga", "N", "Ga", "N", "Ga", "N", "Ga", "N", "Ga", "N", "Ga", "N", "Ga", "N", "Ga", "N", "Ga", "N", "Ga", "N", "Ga", "N", "Ga", "N", "Ga", "N", "Ga", "N", "Ga", "N", "Ga", "N", "Ga", "N", "Ga", "N", "Ga", "N", "Ga", "Ga", "Ga", "Ga", "N", "N", "N", "N", "N", "N", "Ga", "Ga", "Ga", "N", "N", "Ga", "Ga", "N", "Ga", "N", "N", "Ga", "N", "Ga", "N", "N", "Ga", "Ga", "Ga", "N", "Mg", "N", "Ga", "Ga", "Ga", "Mg", "Ga", "Ga", "Ga", "Ga", "Ga", "Mg", "Mg", "Ga", "Mg", "Mg", "Ga", "Ga", "Ga", "Ga", "Ga", "Ga", "Ga", "Ga", "Mg", "Mg", "Mg", "Mg", "Ga", "Ga", "Ga", "Ga", "Ga", "Ga", "Ga", "Ga", "Mg", "Mg", "Mg", "Mg", "Ga", "Ga"], "cartesian_positions_angstrom": [[-0.06, 8.926, -14.163], [3.231, 6.628, -13.989], [3.269, 4.081, -13.777], [1.17, 5.454, -12.771], [-2.39, 5.443, -12.662], [-5.008, 5.532, -12.856], [5.074, 5.435, -12.564], [-1.543, 2.89, -12.088], [1.691, 8.025, -12.07], [1.677, 2.823, -11.992], [-1.468, 7.831, -11.978], [1.57, 5.17, -10.131], [-4.792, 5.169, -10.088], [-1.579, 3.239, -10.101], [1.598, 8.437, -10.098], [-1.621, 5.168, -10.066], [4.791, 5.144, -10.08], [1.601, 3.238, -10.046], [-1.585, 8.408, -10.047], [3.177, 5.836, -9.243], [-0.013, 5.836, -9.214], [-3.211, 5.837, -9.195], [3.194, 7.791, -9.21], [0.001, 0.645, -9.198], [0.006, 2.598, -9.185], [0.015, 7.792, -9.18], [-3.184, 7.795, -9.17], [3.182, 5.187, -7.361], [-0.002, 5.183, -7.346], [-3.195, 5.18, -7.335], [-3.186, 3.226, -7.362], [0.002, 10.378, -7.339], [-0.003, 3.231, -7.346], [3.19, 3.235, -7.337], [0.008, 8.425, -7.342], [4.777, 5.831, -6.45], [-1.597, 5.832, -6.444], [1.593, 5.832, -6.449], [-4.784, 5.834, -6.435], [-1.595, 2.594, -6.433], [1.594, 2.598, -6.428], [1.6, 7.788, -6.431], [-1.591, 7.791, -6.429], [1.595, 5.194, -4.595], [1.593, 3.239, -4.596], [-1.594, 5.193, -4.593], [-1.596, 3.237, -4.601], [4.781, 5.194, -4.596], [-1.593, 8.433, -4.597], [-4.782, 5.193, -4.589], [1.596, 8.431, -4.599], [0.0, 2.599, -3.682], [0.0, 0.642, -3.682], [-3.188, 2.599, -3.682], [3.188, 5.836, -3.682], [3.188, 2.599, -3.682], [-3.188, 5.836, -3.682], [0.0, 7.792, -3.682], [0.0, 5.836, -3.682], [3.188, 5.196, -1.841], [3.188, 3.239, -1.841], [0.0, 5.196, -1.841], [0.0, 3.239, -1.841], [0.0, 0.002, -1.841], [0.0, 8.433, -1.841], [-3.188, 5.196, -1.841], [-3.188, 3.239, -1.841], [1.594, 2.599, -0.92], [-4.783, 5.836, -0.92], [-1.594, 2.599, -0.92], [4.783, 5.836, -0.92], [-1.594, 7.792, -0.92], [-1.594, 5.836, -0.92], [1.594, 7.792, -0.92], [1.594, 5.836, -0.92], [4.783, 5.196, 0.92], [-1.594, 8.433, 0.92], [1.594, 5.196, 0.92], [1.594, 3.239, 0.92], [-4.783, 5.196, 0.92], [1.594, 8.433, 0.92], [-1.594, 5.196, 0.92], [-1.594, 3.239, 0.92], [3.188, 2.599, 1.841], [-3.188, 5.836, 1.841], [0.0, 2.599, 1.841], [0.0, 0.642, 1.841], [0.0, 7.792, 1.841], [0.0, 5.836, 1.841], [-3.188, 2.599, 1.841], [3.188, 5.836, 1.841], [0.0, 0.002, 3.682], [0.0, 8.433, 3.682], [3.188, 5.196, 3.682], [3.188, 3.239, 3.682], [-3.188, 5.196, 3.682], [-3.188, 3.239, 3.682], [0.0, 5.196, 3.682], [0.0, 3.239, 3.682], [-1.593, 7.793, 4.595], [-1.595, 5.837, 4.606], [1.596, 2.598, 4.591], [-4.785, 5.835, 4.602], [1.594, 7.795, 4.595], [1.593, 5.84, 4.596], [-1.594, 2.599, 4.591], [4.785, 5.836, 4.603], [1.588, 5.194, 6.422], [4.789, 5.195, 6.436], [-1.594, 5.201, 6.443], [-4.786, 5.202, 6.435], [-1.595, 3.243, 6.429], [1.592, 8.44, 6.448], [-1.59, 8.432, 6.441], [1.599, 3.239, 6.429], [3.182, 5.847, 7.337], [0.01, 5.844, 7.362], [3.196, 7.797, 7.332], [0.001, 7.789, 7.345], [-3.191, 7.795, 7.357], [0.003, 0.636, 7.379], [-3.2, 5.833, 7.366], [0.005, 2.605, 7.346], [3.177, 5.173, 9.141], [3.228, 3.264, 9.179], [-0.022, 5.175, 9.199], [-0.026, 3.263, 9.146], [-3.186, 3.237, 9.214], [0.022, 10.387, 9.218], [0.009, 8.43, 9.243], [-3.199, 5.204, 9.205], [1.599, 5.83, 10.112], [4.764, 5.845, 10.05], [-1.614, 7.754, 10.055], [-1.554, 2.618, 10.066], [1.611, 7.782, 10.065], [-1.597, 5.836, 10.064], [1.584, 2.614, 10.194], [-4.79, 5.751, 10.2], [4.527, 5.281, 11.842], [1.858, 5.925, 12.05], [-4.673, 5.243, 12.043], [-1.82, 5.462, 12.018], [-0.878, 3.007, 12.474], [2.926, 8.312, 12.847], [1.559, 2.732, 13.253], [-2.424, 8.028, 12.615], [-0.25, 0.774, 13.618], [0.224, 8.205, 13.353], [3.338, 5.044, 14.172], [0.214, 5.144, 13.85], [-4.533, 6.061, 15.378], [-1.3, 3.11, 15.206], [-1.644, 6.713, 14.884], [1.483, 3.756, 15.678], [2.31, 8.202, 15.436], [5.436, 5.582, 16.062], [-0.063, 8.437, 16.342], [2.926, 5.893, 16.644], [-2.61, 4.958, 16.81], [0.311, 2.266, 17.428], [3.668, 2.984, 17.121], [0.098, 5.7, 17.083], [5.315, 5.378, 18.838], [2.276, 8.237, 18.253], [-4.094, 6.136, 18.58], [-1.326, 3.791, 18.739], [-0.369, 7.902, 18.99], [2.515, 5.331, 19.077], [3.566, 2.979, 19.889], [0.131, 5.588, 19.984], [-5.198, 4.564, 20.386], [-2.432, 2.122, 20.352], [0.786, 2.654, 20.222], [-2.54, 5.266, 21.109], [2.725, 5.43, 21.791], [-0.444, 7.947, 21.773], [-0.662, 0.583, 21.791], [-3.841, 3.108, 22.265]]}, "structure_relaxed_in_r2scan": {"lattice_angstrom": [[6.377, 5.194, 0.0], [-6.377, 5.194, 0.0], [-3.184, -1.268, 36.554]], "species": ["Ga", "Ga", "Ga", "Ga", "Ga", "Ga", "Ga", "Mg", "Mg", "Mg", "Mg", "Ga", "Ga", "N", "N", "Ga", "Ga", "N", "N", "N", "N", "N", "Ga", "N", "Ga", "Ga", "Ga", "Ga", "Ga", "Ga", "N", "Ga", "N", "N", "N", "N", "N", "N", "N", "Ga", "Ga", "Ga", "Ga", "Ga", "N", "Ga", "N", "Ga", "N", "Ga", "N", "Ga", "N", "Ga", "N", "Ga", "N", "Ga", "N", "Ga", "N", "Ga", "N", "Ga", "N", "Ga", "N", "Ga", "N", "Ga", "N", "Ga", "N", "Ga", "N", "Ga", "N", "Ga", "N", "Ga", "N", "Ga", "N", "Ga", "N", "Ga", "N", "Ga", "N", "Ga", "N", "Ga", "N", "Ga", "N", "Ga", "N", "Ga", "N", "Ga", "N", "Ga", "N", "Ga", "N", "Ga", "N", "Ga", "Ga", "Ga", "Ga", "N", "N", "N", "N", "N", "N", "Ga", "Ga", "Ga", "N", "N", "Ga", "Ga", "N", "Ga", "N", "N", "Ga", "N", "Ga", "N", "N", "Ga", "Ga", "Ga", "N", "Mg", "N", "Ga", "Ga", "Ga", "Mg", "Ga", "Ga", "Ga", "Ga", "Ga", "Mg", "Mg", "Ga", "Mg", "Mg", "Ga", "Ga", "Ga", "Ga", "Ga", "Ga", "Ga", "Ga", "Mg", "Mg", "Mg", "Mg", "Ga", "Ga", "Ga", "Ga", "Ga", "Ga", "Ga", "Ga", "Mg", "Mg", "Mg", "Mg", "Ga", "Ga"], "cartesian_positions_angstrom": [[-0.08, 8.952, -14.118], [3.222, 6.6, -13.996], [3.374, 4.059, -13.752], [1.209, 5.469, -12.799], [-2.364, 5.449, -12.684], [-4.976, 5.551, -12.825], [5.088, 5.48, -12.523], [-1.548, 2.902, -12.088], [1.697, 8.042, -12.079], [1.67, 2.839, -12.013], [-1.446, 7.844, -11.945], [1.566, 5.181, -10.161], [-4.797, 5.186, -10.112], [-1.581, 3.247, -10.091], [1.595, 8.442, -10.098], [-1.63, 5.179, -10.088], [4.793, 5.158, -10.088], [1.599, 3.242, -10.052], [-1.583, 8.415, -10.022], [3.171, 5.839, -9.235], [-0.016, 5.838, -9.214], [-3.215, 5.842, -9.188], [3.193, 7.797, -9.214], [0.004, 0.646, -9.18], [0.006, 2.602, -9.189], [0.018, 7.795, -9.174], [-3.189, 7.8, -9.171], [3.179, 5.189, -7.374], [-0.005, 5.184, -7.362], [-3.197, 5.182, -7.347], [-3.187, 3.23, -7.352], [0.004, 10.38, -7.345], [-0.002, 3.235, -7.336], [3.187, 3.24, -7.326], [0.01, 8.428, -7.327], [4.775, 5.832, -6.447], [-1.598, 5.834, -6.442], [1.59, 5.832, -6.446], [-4.783, 5.835, -6.428], [-1.596, 2.594, -6.438], [1.592, 2.599, -6.43], [1.601, 7.788, -6.432], [-1.592, 7.792, -6.433], [1.594, 5.194, -4.603], [1.593, 3.24, -4.589], [-1.594, 5.193, -4.602], [-1.595, 3.237, -4.595], [4.78, 5.194, -4.604], [-1.593, 8.433, -4.591], [-4.782, 5.192, -4.595], [1.597, 8.431, -4.591], [0.0, 2.599, -3.682], [0.0, 0.642, -3.682], [-3.188, 2.599, -3.682], [3.188, 5.836, -3.682], [3.188, 2.599, -3.682], [-3.188, 5.836, -3.682], [0.0, 7.792, -3.682], [0.0, 5.836, -3.682], [3.188, 5.196, -1.841], [3.188, 3.239, -1.841], [0.0, 5.196, -1.841], [0.0, 3.239, -1.841], [0.0, 0.002, -1.841], [0.0, 8.433, -1.841], [-3.188, 5.196, -1.841], [-3.188, 3.239, -1.841], [1.594, 2.599, -0.92], [-4.783, 5.836, -0.92], [-1.594, 2.599, -0.92], [4.783, 5.836, -0.92], [-1.594, 7.792, -0.92], [-1.594, 5.836, -0.92], [1.594, 7.792, -0.92], [1.594, 5.836, -0.92], [4.783, 5.196, 0.92], [-1.594, 8.433, 0.92], [1.594, 5.196, 0.92], [1.594, 3.239, 0.92], [-4.783, 5.196, 0.92], [1.594, 8.433, 0.92], [-1.594, 5.196, 0.92], [-1.594, 3.239, 0.92], [3.188, 2.599, 1.841], [-3.188, 5.836, 1.841], [0.0, 2.599, 1.841], [0.0, 0.642, 1.841], [0.0, 7.792, 1.841], [0.0, 5.836, 1.841], [-3.188, 2.599, 1.841], [3.188, 5.836, 1.841], [0.0, 0.002, 3.682], [0.0, 8.433, 3.682], [3.188, 5.196, 3.682], [3.188, 3.239, 3.682], [-3.188, 5.196, 3.682], [-3.188, 3.239, 3.682], [0.0, 5.196, 3.682], [0.0, 3.239, 3.682], [-1.594, 7.79, 4.597], [-1.595, 5.835, 4.601], [1.595, 2.595, 4.595], [-4.784, 5.833, 4.594], [1.593, 7.792, 4.6], [1.593, 5.839, 4.59], [-1.594, 2.597, 4.593], [4.784, 5.835, 4.597], [1.585, 5.189, 6.425], [4.785, 5.19, 6.436], [-1.595, 5.194, 6.446], [-4.786, 5.193, 6.434], [-1.596, 3.237, 6.423], [1.59, 8.43, 6.447], [-1.594, 8.429, 6.432], [1.598, 3.236, 6.422], [3.179, 5.839, 7.327], [0.007, 5.836, 7.355], [3.2, 7.786, 7.335], [-0.014, 7.778, 7.346], [-3.194, 7.788, 7.361], [0.003, 0.632, 7.359], [-3.202, 5.828, 7.352], [0.007, 2.598, 7.348], [3.177, 5.158, 9.143], [3.217, 3.25, 9.168], [-0.027, 5.164, 9.208], [-0.016, 3.252, 9.135], [-3.175, 3.231, 9.199], [0.01, 10.377, 9.201], [-0.019, 8.419, 9.225], [-3.198, 5.194, 9.198], [1.6, 5.834, 10.114], [4.762, 5.835, 10.019], [-1.643, 7.741, 10.103], [-1.537, 2.616, 10.087], [1.601, 7.767, 9.986], [-1.605, 5.814, 10.062], [1.586, 2.593, 10.191], [-4.794, 5.726, 10.178], [4.556, 5.362, 11.848], [1.818, 6.04, 12.073], [-4.78, 5.098, 11.989], [-1.856, 5.481, 12.035], [-0.936, 2.984, 12.485], [2.925, 8.329, 12.994], [1.595, 2.754, 13.243], [-2.364, 8.086, 12.617], [-0.183, 0.803, 13.601], [0.209, 8.232, 13.47], [3.381, 4.993, 14.171], [0.21, 5.122, 13.8], [-4.554, 6.097, 15.455], [-1.346, 3.135, 15.234], [-1.683, 6.752, 14.902], [1.448, 3.777, 15.661], [2.233, 8.208, 15.522], [5.429, 5.587, 16.043], [-0.112, 8.439, 16.459], [2.919, 5.869, 16.62], [-2.636, 4.96, 16.851], [0.281, 2.311, 17.405], [3.617, 3.031, 17.147], [0.072, 5.705, 17.078], [5.388, 5.371, 18.847], [2.252, 8.207, 18.295], [-4.113, 6.159, 18.6], [-1.349, 3.841, 18.756], [-0.404, 7.866, 19.031], [2.561, 5.358, 19.079], [3.579, 3.011, 19.898], [0.196, 5.59, 19.97], [-5.144, 4.577, 20.429], [-2.402, 2.123, 20.317], [0.789, 2.739, 20.178], [-2.491, 5.313, 21.102], [2.824, 5.43, 21.806], [-0.38, 7.914, 21.781], [-0.593, 0.606, 21.824], [-3.742, 3.1, 22.282]]}}], "notes_on_the_results": {"notes": ["in its cell the two crystals have mixed, so the interface isn't abrupt: the barrier there is that of the mixed layer found, and not of the contact's own crystal and face, and the interface energy includes the heat of that reaction, as far as this thin cell and short search let it go"]}, "run_times": ["structure search with the learned potential PET-MAD (179 atoms): 650 s on 16 vCPUs (Intel Xeon).", "r²SCAN relaxation in our DFT code (179 atoms): 155 s on 16 vCPUs (Intel Xeon).", "r²SCAN single point in our DFT code (179 atoms): 1,561 s on 16 vCPUs (AMD EPYC)."]}